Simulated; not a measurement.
{"material": "Pt on H-terminated diamond(110)", "family": "contacts to diamond", "design": {"semiconductor": "diamond", "face": "(110)", "contact": "Pt", "termination": "H"}, "name": "Pt on H-terminated diamond(110)", "semiconductor": "diamond", "semiconductor_face": "(110)", "contact": "Pt", "contact_structure": "fcc", "contact_space_group": "Fm-3m", "spin": "none, so any magnetic order is left out", "terminating_element": "H", "segregated_element": null, "method": "Periodic cells of alternating semiconductor and contact, each with two interfaces and its own orientation of the contact, which takes the strain. The learned potential PET-MAD chose each cell's endings and arrangement. Our DFT code then relaxed all but the semiconductor's middle in r²SCAN (PAW, 480 eV). A barrier joins r²SCAN's Fermi level to the bulk's HSE06 band edges through the electrostatic potential in that middle, with spin–orbit coupling in the valence edge. It and the interface energy are means of the cell's two interfaces. The interface energy is against the bulk semiconductor and the strained contact, whose strain energy is the learned potential's, at the chemical potentials given, which are in the middle of any range that is left free, and against the pure element for any added atoms. That with no reservoir has each cell at the potentials that favour it least, of those that the two crystals allow. A relaxation has settled once its forces are under 0.12 eV/Å and the next step promises under 0.03 eV, or once they are under 0.35 eV/Å and two steps have gained under 0.03 eV.", "check_against_measurements": {"summary": "This method failed its comparison with measurements on such contacts. Against published hole barriers of 38 contacts on bare or terminated diamond, it was 0.62 eV off (root mean square), and 0.31 eV too high on average. The difference between two contacts or terminations was 0.66 eV off, which ties with the 0.67 eV of predicting none. Compounds and interface energies are unchecked. That comparison came before terminated faces were made to keep their order, and a rerun of most of those cases was no better. The calculated gap is 5.30 eV, against a measured 5.47 (as quoted by Baumann and Nemanich, Journal of Applied Physics 83, 2072, 1998). So these values are this method's, and aren't known to be a real contact's.", "properties": {}}, "notes": ["every interface is clean and at 0 K; the search lets the outer 3 to 4 Å of each crystal mix, which for a reactive metal can take up most or all of the contact, as that may be only 11 Å thick", "the search is short and can miss the lowest arrangement, and the barriers have no image lowering or band bending", "the k-mesh is shifted to leave out the zone's centre, so states at a band's very edge aren't sampled; a negative barrier means that the Fermi level lies in the band, and its size is rough", "VASP supplied the band edges' small steps from the k-mesh to the true extrema, and the spin–orbit shift", "each face has one terminating atom for each of its outer atoms, and the search favoured arrangements that keep that layer on it under the contact"], "caution": "Some of these results are doubtful; see the notes after them.", "electron_barrier_eV": 4.86, "hole_barrier_eV": 0.44, "hse06_band_gap_eV": 5.3, "interface_energy_J_per_m2": 0.82, "interface_energy_with_no_reservoir_J_per_m2": 0.82, "values_are": "means over the cells", "cells_without_a_result": 0, "barrier_standard_error_eV": 0.08, "barrier_standard_error_is": "from the 0.14 eV by which such a contact's cells usually scatter", "chemical_potentials_against_the_elements_eV": {"C": 0.0, "Pt": 0.0}, "cells": [{"contact_face": "(111)", "contact_strains_percent": [4.3, -4.2], "area_angstrom2": 53.8, "formula": "C180H24Pt48", "electron_barrier_eV": 4.84, "hole_barrier_eV": 0.46, "interface_energy_J_per_m2": 0.65, "rough_electron_barriers_at_the_semiconductors_upper_and_lower_faces_from_the_field_in_its_middle_eV": [4.92, 4.76], "k_mesh": [6, 4, 1], "largest_force_eV_per_angstrom": 0.279, "relaxation_settled": true, "thickest_mixed_layer_angstrom": 0.0, "contact_atoms": 48, "contact_atoms_over_3.6_angstrom_from_the_semiconductors": 48, "structure_from_the_learned_potential": {"lattice_angstrom": [[5.035, 0.0, 0.0], [0.0, 10.682, 0.0], [-0.916, -0.316, 36.645]], "species": ["Pt", "Pt", "Pt", "Pt", "Pt", "Pt", "Pt", "Pt", "Pt", "Pt", "Pt", "Pt", "Pt", "Pt", "Pt", "Pt", "H", "H", "H", "H", "H", "H", "H", "H", "H", "H", "H", "H", "C", "C", "C", "C", "C", "C", "C", "C", "C", "C", "C", "C", "C", "C", "C", "C", "C", "C", "C", "C", "C", "C", "C", "C", "C", "C", "C", "C", "C", "C", "C", "C", "C", "C", "C", "C", "C", "C", "C", "C", "C", "C", "C", "C", "C", "C", "C", "C", "C", "C", "C", "C", "C", "C", "C", "C", "C", "C", "C", "C", "C", "C", "C", "C", "C", "C", "C", "C", "C", "C", "C", "C", "C", "C", "C", "C", "C", "C", "C", "C", "C", "C", "C", "C", "C", "C", "C", "C", "C", "C", "C", "C", "C", "C", "C", "C", "C", "C", "C", "C", "C", "C", "C", "C", "C", "C", "C", "C", "C", "C", "C", "C", "C", "C", "C", "C", "C", "C", "C", "C", "C", "C", "C", "C", "C", "C", "C", "C", "C", "C", "C", "C", "C", "C", "C", "C", "C", "C", "C", "C", "C", "C", "C", "C", "C", "C", "C", "C", "C", "C", "C", "C", "C", "C", "C", "C", "C", "C", "C", "C", "C", "C", "C", "C", "C", "C", "C", "C", "C", "C", "C", "C", "C", "C", "C", "C", "C", "C", "C", "C", "H", "H", "H", "H", "H", "H", "H", "H", "H", "H", "H", "H", "Pt", "Pt", "Pt", "Pt", "Pt", "Pt", "Pt", "Pt", "Pt", "Pt", "Pt", "Pt", "Pt", "Pt", "Pt", "Pt", "Pt", "Pt", "Pt", "Pt", "Pt", "Pt", "Pt", "Pt", "Pt", "Pt", "Pt", "Pt", "Pt", "Pt", "Pt", "Pt"], "cartesian_positions_angstrom": [[0.825, 3.412, -15.406], [0.826, 6.083, -15.406], [3.343, 10.088, -15.407], [3.344, 7.417, -15.404], [3.344, 2.077, -15.404], [0.825, 0.741, -15.403], [0.828, 8.753, -15.402], [3.343, 4.746, -15.4], [0.509, 4.749, -13.036], [3.032, 8.754, -13.036], [0.508, 2.079, -13.036], [3.019, 0.741, -13.036], [0.509, 7.419, -13.034], [3.02, 6.084, -13.032], [3.027, 3.412, -13.029], [0.501, 10.09, -13.032], [5.028, 10.358, -10.338], [1.255, 1.207, -10.332], [5.029, 6.794, -10.337], [3.777, 1.215, -10.332], [3.774, 8.327, -10.334], [2.507, 3.245, -10.33], [1.257, 8.327, -10.331], [3.776, 4.776, -10.337], [1.259, 4.77, -10.335], [2.516, 10.358, -10.33], [2.517, 6.8, -10.332], [-0.0, 3.244, -10.336], [-0.004, 9.773, -9.411], [1.254, 1.798, -9.411], [3.776, 1.802, -9.406], [3.774, 8.918, -9.412], [2.514, 2.652, -9.406], [1.254, 8.919, -9.409], [2.514, 9.771, -9.405], [-0.003, 6.213, -9.407], [2.515, 6.211, -9.408], [3.775, 5.36, -9.412], [1.254, 5.358, -9.41], [-0.001, 2.656, -9.412], [-0.0, 0.004, -8.181], [2.518, 3.565, -8.177], [1.258, 8.009, -8.181], [3.776, 4.452, -8.18], [2.518, -0.0, -8.175], [-0.002, 3.565, -8.182], [3.773, 8.008, -8.18], [3.774, 0.889, -8.178], [1.257, 4.447, -8.179], [-0.001, 7.126, -8.18], [1.261, 0.89, -8.179], [2.515, 7.122, -8.176], [5.034, 9.792, -6.922], [1.257, 8.9, -6.921], [-0.002, 2.674, -6.92], [3.777, 8.898, -6.917], [3.777, 1.781, -6.92], [3.774, 5.339, -6.918], [2.515, 2.669, -6.919], [-0.001, 6.23, -6.921], [2.517, 9.788, -6.918], [2.515, 6.229, -6.918], [1.258, 5.337, -6.919], [1.255, 1.778, -6.916], [5.034, 3.563, -5.661], [1.258, 8.008, -5.664], [-0.002, 0.0, -5.664], [3.776, 8.005, -5.661], [0.001, 7.12, -5.662], [3.775, 0.889, -5.663], [2.517, -0.002, -5.662], [2.516, 7.119, -5.662], [2.518, 3.559, -5.659], [1.26, 4.449, -5.66], [3.774, 4.451, -5.661], [1.258, 0.887, -5.659], [5.037, 9.792, -4.406], [3.778, 8.901, -4.406], [1.261, 8.901, -4.406], [-0.0, 6.231, -4.404], [2.519, 9.792, -4.403], [0.001, 2.67, -4.404], [2.517, 2.669, -4.402], [3.775, 5.341, -4.404], [3.776, 1.78, -4.406], [1.257, 5.339, -4.403], [2.515, 6.231, -4.403], [1.259, 1.78, -4.404], [0.0, 7.121, -3.147], [3.777, 4.451, -3.147], [0.0, 0.0, -3.147], [3.777, 8.011, -3.147], [0.0, 3.561, -3.147], [3.777, 0.89, -3.147], [2.518, 7.121, -3.147], [1.259, 4.451, -3.147], [2.518, 0.0, -3.147], [1.259, 8.011, -3.147], [2.518, 3.561, -3.147], [1.259, 0.89, -3.147], [1.259, 8.902, -1.888], [0.0, 6.231, -1.888], [1.259, 1.78, -1.888], [0.0, 9.792, -1.888], [1.259, 5.341, -1.888], [0.0, 2.67, -1.888], [3.777, 8.902, -1.888], [2.518, 6.231, -1.888], [3.777, 1.78, -1.888], [2.518, 9.792, -1.888], [3.777, 5.341, -1.888], [2.518, 2.67, -1.888], [2.518, 0.0, -0.629], [1.259, 8.011, -0.629], [2.518, 3.561, -0.629], [1.259, 0.89, -0.629], [2.518, 7.121, -0.629], [1.259, 4.451, -0.629], [0.0, 0.0, -0.629], [3.777, 8.011, -0.629], [0.0, 3.561, -0.629], [3.777, 0.89, -0.629], [0.0, 7.121, -0.629], [3.777, 4.451, -0.629], [3.777, 1.78, 0.629], [2.518, 9.792, 0.629], [3.777, 5.341, 0.629], [2.518, 2.67, 0.629], [3.777, 8.902, 0.629], [2.518, 6.231, 0.629], [1.259, 1.78, 0.629], [0.0, 9.792, 0.629], [1.259, 5.341, 0.629], [0.0, 2.67, 0.629], [1.259, 8.902, 0.629], [0.0, 6.231, 0.629], [0.0, 3.561, 1.888], [3.777, 0.89, 1.888], [0.0, 7.121, 1.888], [3.777, 4.451, 1.888], [0.0, 0.0, 1.888], [3.777, 8.011, 1.888], [2.518, 3.561, 1.888], [1.259, 0.89, 1.888], [2.518, 7.121, 1.888], [1.259, 4.451, 1.888], [2.518, 0.0, 1.888], [1.259, 8.011, 1.888], [1.259, 5.341, 3.147], [0.0, 2.67, 3.147], [1.259, 8.902, 3.147], [0.0, 6.231, 3.147], [1.259, 1.78, 3.147], [0.0, 9.792, 3.147], [3.777, 5.341, 3.147], [2.518, 2.67, 3.147], [3.777, 8.902, 3.147], [2.518, 6.231, 3.147], [3.777, 1.78, 3.147], [2.518, 9.792, 3.147], [0.002, 7.123, 4.404], [5.039, 0.001, 4.403], [3.779, 0.89, 4.405], [1.261, 4.45, 4.405], [0.003, 3.56, 4.403], [2.519, 0.003, 4.401], [2.521, 7.123, 4.406], [3.78, 8.015, 4.404], [1.261, 0.892, 4.406], [2.521, 3.561, 4.402], [3.78, 4.45, 4.405], [1.262, 8.013, 4.405], [0.004, 6.233, 5.664], [2.524, 6.232, 5.666], [2.523, 2.673, 5.662], [1.264, 1.778, 5.668], [1.264, 8.899, 5.669], [3.782, 8.899, 5.669], [3.782, 1.778, 5.666], [2.522, 9.795, 5.66], [0.005, 2.672, 5.663], [5.041, 9.794, 5.662], [1.264, 5.339, 5.666], [3.782, 5.336, 5.668], [1.267, 4.444, 6.925], [0.008, 7.122, 6.927], [1.266, 8.005, 6.93], [2.524, 7.125, 6.927], [3.782, 0.885, 6.928], [3.785, 8.003, 6.927], [0.009, 3.561, 6.928], [2.526, 3.564, 6.923], [1.265, 0.882, 6.926], [3.786, 4.441, 6.927], [0.006, 0.002, 6.924], [2.524, 0.002, 6.924], [0.007, 2.658, 8.163], [3.785, 1.8, 8.156], [2.527, 2.658, 8.155], [1.268, 8.92, 8.156], [3.787, 8.92, 8.152], [1.266, 5.358, 8.151], [3.785, 5.357, 8.151], [0.01, 9.778, 8.156], [1.268, 1.803, 8.149], [2.526, 6.21, 8.152], [2.527, 9.774, 8.155], [0.008, 6.212, 8.155], [3.789, 8.33, 9.074], [3.785, 1.205, 9.076], [2.527, 3.248, 9.076], [0.01, 10.37, 9.078], [0.009, 3.258, 9.08], [1.27, 8.328, 9.079], [1.271, 1.215, 9.074], [0.011, 6.808, 9.072], [1.27, 4.765, 9.071], [2.526, 6.803, 9.074], [2.529, 10.37, 9.075], [3.793, 4.761, 9.071], [0.653, 8.431, 11.805], [3.173, 1.753, 11.807], [3.168, 4.425, 11.806], [0.652, 0.42, 11.808], [0.652, 5.76, 11.808], [3.169, 7.096, 11.808], [3.164, 9.766, 11.808], [0.646, 3.09, 11.809], [2.833, 3.092, 14.174], [0.317, 7.098, 14.174], [0.315, 9.768, 14.176], [2.834, 0.422, 14.176], [2.834, 5.762, 14.177], [0.317, 1.756, 14.178], [2.835, 8.432, 14.177], [0.317, 4.427, 14.177], [2.67, 7.097, 16.527], [0.152, 5.762, 16.525], [2.669, 9.768, 16.526], [0.152, 8.432, 16.526], [2.669, 1.756, 16.525], [0.151, 0.421, 16.527], [2.669, 4.426, 16.527], [0.151, 3.092, 16.527], [2.578, 8.432, 18.891], [5.095, 7.098, 18.891], [2.577, 0.422, 18.89], [5.095, 9.768, 18.892], [2.577, 3.092, 18.892], [5.095, 1.756, 18.892], [2.577, 5.762, 18.893], [5.095, 4.427, 18.891]]}, "structure_relaxed_in_r2scan": {"lattice_angstrom": [[5.035, 0.0, 0.0], [0.0, 10.682, 0.0], [-0.877, -0.321, 36.611]], "species": ["Pt", "Pt", "Pt", "Pt", "Pt", "Pt", "Pt", "Pt", "Pt", "Pt", "Pt", "Pt", "Pt", "Pt", "Pt", "Pt", "H", "H", "H", "H", "H", "H", "H", "H", "H", "H", "H", "H", "C", "C", "C", "C", "C", "C", "C", "C", "C", "C", "C", "C", "C", "C", "C", "C", "C", "C", "C", "C", "C", "C", "C", "C", "C", "C", "C", "C", "C", "C", "C", "C", "C", "C", "C", "C", "C", "C", "C", "C", "C", "C", "C", "C", "C", "C", "C", "C", "C", "C", "C", "C", "C", "C", "C", "C", "C", "C", "C", "C", "C", "C", "C", "C", "C", "C", "C", "C", "C", "C", "C", "C", "C", "C", "C", "C", "C", "C", "C", "C", "C", "C", "C", "C", "C", "C", "C", "C", "C", "C", "C", "C", "C", "C", "C", "C", "C", "C", "C", "C", "C", "C", "C", "C", "C", "C", "C", "C", "C", "C", "C", "C", "C", "C", "C", "C", "C", "C", "C", "C", "C", "C", "C", "C", "C", "C", "C", "C", "C", "C", "C", "C", "C", "C", "C", "C", "C", "C", "C", "C", "C", "C", "C", "C", "C", "C", "C", "C", "C", "C", "C", "C", "C", "C", "C", "C", "C", "C", "C", "C", "C", "C", "C", "C", "C", "C", "C", "C", "C", "C", "C", "C", "C", "C", "C", "C", "C", "C", "C", "C", "H", "H", "H", "H", "H", "H", "H", "H", "H", "H", "H", "H", "Pt", "Pt", "Pt", "Pt", "Pt", "Pt", "Pt", "Pt", "Pt", "Pt", "Pt", "Pt", "Pt", "Pt", "Pt", "Pt", "Pt", "Pt", "Pt", "Pt", "Pt", "Pt", "Pt", "Pt", "Pt", "Pt", "Pt", "Pt", "Pt", "Pt", "Pt", "Pt"], "cartesian_positions_angstrom": [[0.84, 3.413, -15.416], [0.84, 6.084, -15.414], [3.357, 10.089, -15.415], [3.359, 7.418, -15.416], [3.357, 2.077, -15.414], [0.839, 0.742, -15.415], [0.842, 8.753, -15.412], [3.358, 4.747, -15.413], [0.503, 4.747, -13.056], [3.025, 8.752, -13.06], [0.503, 2.078, -13.062], [3.016, 0.741, -13.054], [0.503, 7.419, -13.052], [3.015, 6.084, -13.061], [3.022, 3.414, -13.052], [0.5, 10.091, -13.056], [5.039, 10.356, -10.347], [1.263, 1.214, -10.351], [5.038, 6.798, -10.341], [3.78, 1.213, -10.346], [3.779, 8.337, -10.346], [2.518, 3.23, -10.347], [1.265, 8.338, -10.341], [3.783, 4.775, -10.343], [1.262, 4.775, -10.343], [2.521, 10.356, -10.344], [2.522, 6.794, -10.346], [0.002, 3.233, -10.348], [0.003, 9.772, -9.419], [1.261, 1.796, -9.426], [3.781, 1.797, -9.421], [3.78, 8.92, -9.42], [2.521, 2.647, -9.419], [1.263, 8.921, -9.417], [2.522, 9.773, -9.418], [0.004, 6.213, -9.416], [2.52, 6.211, -9.418], [3.78, 5.36, -9.42], [1.262, 5.36, -9.418], [0.003, 2.65, -9.423], [0.002, 0.004, -8.19], [2.52, 3.564, -8.192], [1.262, 8.011, -8.187], [3.779, 4.45, -8.188], [2.519, 0.002, -8.189], [-0.001, 3.56, -8.192], [3.778, 8.009, -8.188], [3.778, 0.888, -8.19], [1.258, 4.447, -8.19], [0.003, 7.126, -8.188], [1.261, 0.89, -8.191], [2.518, 7.123, -8.188], [5.036, 9.795, -6.926], [1.26, 8.904, -6.926], [0.003, 2.673, -6.926], [3.779, 8.9, -6.924], [3.779, 1.779, -6.927], [3.78, 5.34, -6.924], [2.52, 2.672, -6.928], [0.002, 6.233, -6.925], [2.52, 9.794, -6.926], [2.52, 6.232, -6.924], [1.261, 5.339, -6.926], [1.262, 1.778, -6.925], [5.037, 3.557, -5.665], [1.261, 8.014, -5.668], [0.002, 0.0, -5.666], [3.778, 8.012, -5.666], [0.003, 7.122, -5.667], [3.778, 0.892, -5.667], [2.52, -0.001, -5.668], [2.52, 7.122, -5.666], [2.519, 3.558, -5.667], [1.26, 4.45, -5.666], [3.778, 4.45, -5.665], [1.262, 0.892, -5.664], [5.035, 9.793, -4.406], [3.777, 8.901, -4.407], [1.26, 8.902, -4.408], [0.002, 6.232, -4.408], [2.519, 9.794, -4.407], [0.001, 2.67, -4.405], [2.519, 2.671, -4.406], [3.779, 5.341, -4.406], [3.777, 1.779, -4.407], [1.26, 5.34, -4.407], [2.52, 6.231, -4.408], [1.261, 1.78, -4.405], [0.0, 7.121, -3.147], [3.777, 4.451, -3.147], [0.0, 0.0, -3.147], [3.777, 8.011, -3.147], [0.0, 3.561, -3.147], [3.777, 0.89, -3.147], [2.518, 7.121, -3.147], [1.259, 4.451, -3.147], [2.518, 0.0, -3.147], [1.259, 8.011, -3.147], [2.518, 3.561, -3.147], [1.259, 0.89, -3.147], [1.259, 8.902, -1.888], [0.0, 6.231, -1.888], [1.259, 1.78, -1.888], [0.0, 9.792, -1.888], [1.259, 5.341, -1.888], [0.0, 2.67, -1.888], [3.777, 8.902, -1.888], [2.518, 6.231, -1.888], [3.777, 1.78, -1.888], [2.518, 9.792, -1.888], [3.777, 5.341, -1.888], [2.518, 2.67, -1.888], [2.518, 0.0, -0.629], [1.259, 8.011, -0.629], [2.518, 3.561, -0.629], [1.259, 0.89, -0.629], [2.518, 7.121, -0.629], [1.259, 4.451, -0.629], [0.0, 0.0, -0.629], [3.777, 8.011, -0.629], [0.0, 3.561, -0.629], [3.777, 0.89, -0.629], [0.0, 7.121, -0.629], [3.777, 4.451, -0.629], [3.777, 1.78, 0.629], [2.518, 9.792, 0.629], [3.777, 5.341, 0.629], [2.518, 2.67, 0.629], [3.777, 8.902, 0.629], [2.518, 6.231, 0.629], [1.259, 1.78, 0.629], [0.0, 9.792, 0.629], [1.259, 5.341, 0.629], [0.0, 2.67, 0.629], [1.259, 8.902, 0.629], [0.0, 6.231, 0.629], [0.0, 3.561, 1.888], [3.777, 0.89, 1.888], [0.0, 7.121, 1.888], [3.777, 4.451, 1.888], [0.0, 0.0, 1.888], [3.777, 8.011, 1.888], [2.518, 3.561, 1.888], [1.259, 0.89, 1.888], [2.518, 7.121, 1.888], [1.259, 4.451, 1.888], [2.518, 0.0, 1.888], [1.259, 8.011, 1.888], [1.259, 5.341, 3.147], [0.0, 2.67, 3.147], [1.259, 8.902, 3.147], [0.0, 6.231, 3.147], [1.259, 1.78, 3.147], [0.0, 9.792, 3.147], [3.777, 5.341, 3.147], [2.518, 2.67, 3.147], [3.777, 8.902, 3.147], [2.518, 6.231, 3.147], [3.777, 1.78, 3.147], [2.518, 9.792, 3.147], [0.0, 7.12, 4.407], [5.036, 0.001, 4.406], [3.777, 0.893, 4.408], [1.26, 4.452, 4.407], [0.001, 3.562, 4.406], [2.518, 0.001, 4.406], [2.518, 7.121, 4.406], [3.777, 8.012, 4.406], [1.26, 0.894, 4.409], [2.518, 3.56, 4.407], [3.776, 4.452, 4.407], [1.259, 8.012, 4.407], [-0.002, 6.231, 5.665], [2.517, 6.231, 5.665], [2.517, 2.672, 5.665], [1.258, 1.78, 5.669], [1.258, 8.9, 5.667], [3.776, 8.899, 5.666], [3.776, 1.779, 5.669], [2.517, 9.792, 5.664], [-0.001, 2.673, 5.666], [5.034, 9.794, 5.665], [1.258, 5.339, 5.667], [3.776, 5.338, 5.667], [1.258, 4.446, 6.928], [-0.0, 7.122, 6.928], [1.258, 8.006, 6.928], [2.516, 7.121, 6.928], [3.775, 0.885, 6.93], [3.776, 8.005, 6.926], [-0.0, 3.562, 6.93], [2.516, 3.561, 6.929], [1.26, 0.883, 6.928], [3.776, 4.444, 6.93], [-0.002, 0.001, 6.928], [2.518, -0.001, 6.928], [-0.0, 2.654, 8.16], [3.777, 1.803, 8.155], [2.517, 2.653, 8.16], [1.258, 8.921, 8.156], [3.776, 8.921, 8.153], [1.258, 5.36, 8.156], [3.776, 5.358, 8.157], [-0.001, 9.771, 8.156], [1.258, 1.803, 8.151], [2.518, 6.209, 8.157], [2.517, 9.772, 8.16], [-0.002, 6.21, 8.157], [3.778, 8.336, 9.076], [3.776, 1.217, 9.08], [2.515, 3.238, 9.083], [-0.004, 10.356, 9.08], [-0.0, 3.24, 9.085], [1.257, 8.335, 9.081], [1.261, 1.218, 9.075], [-0.001, 6.795, 9.081], [1.26, 4.774, 9.08], [2.518, 6.795, 9.082], [2.517, 10.357, 9.084], [3.778, 4.772, 9.082], [0.654, 8.431, 11.809], [3.174, 1.755, 11.813], [3.171, 4.426, 11.807], [0.655, 0.421, 11.807], [0.655, 5.762, 11.816], [3.172, 7.098, 11.808], [3.169, 9.768, 11.814], [0.651, 3.093, 11.811], [2.801, 3.092, 14.164], [0.285, 7.097, 14.166], [0.284, 9.768, 14.165], [2.801, 0.421, 14.167], [2.802, 5.762, 14.165], [0.284, 1.756, 14.166], [2.803, 8.432, 14.166], [0.284, 4.426, 14.167], [2.675, 7.097, 16.505], [0.157, 5.762, 16.506], [2.674, 9.768, 16.506], [0.157, 8.432, 16.505], [2.673, 1.756, 16.505], [0.155, 0.42, 16.505], [2.674, 4.426, 16.505], [0.155, 3.091, 16.505], [2.598, 8.432, 18.857], [5.115, 7.097, 18.858], [2.595, 0.421, 18.858], [5.114, 9.767, 18.858], [2.596, 3.092, 18.858], [5.113, 1.756, 18.857], [2.596, 5.761, 18.858], [5.113, 4.426, 18.857]]}}, {"contact_face": "(111)", "contact_strains_percent": [4.3, 2.2], "area_angstrom2": 35.9, "formula": "C112H16Pt35", "electron_barrier_eV": 4.89, "hole_barrier_eV": 0.41, "interface_energy_J_per_m2": 0.86, "rough_electron_barriers_at_the_semiconductors_upper_and_lower_faces_from_the_field_in_its_middle_eV": [4.69, 5.08], "k_mesh": [6, 4, 1], "largest_force_eV_per_angstrom": 0.225, "relaxation_settled": true, "thickest_mixed_layer_angstrom": 0.0, "contact_atoms": 35, "contact_atoms_over_3.6_angstrom_from_the_semiconductors": 35, "structure_from_the_learned_potential": {"lattice_angstrom": [[-5.035, 0.0, 0.0], [-2.518, -7.121, 0.0], [-2.433, -2.046, 36.753]], "species": ["Pt", "Pt", "Pt", "Pt", "Pt", "Pt", "Pt", "Pt", "Pt", "Pt", "H", "H", "H", "H", "H", "H", "H", "H", "C", "C", "C", "C", "C", "C", "C", "C", "C", "C", "C", "C", "C", "C", "C", "C", "C", "C", "C", "C", "C", "C", "C", "C", "C", "C", "C", "C", "C", "C", "C", "C", "C", "C", "C", "C", "C", "C", "C", "C", "C", "C", "C", "C", "C", "C", "C", "C", "C", "C", "C", "C", "C", "C", "C", "C", "C", "C", "C", "C", "C", "C", "C", "C", "C", "C", "C", "C", "C", "C", "C", "C", "C", "C", "C", "C", "C", "C", "C", "C", "C", "C", "C", "C", "C", "C", "C", "C", "C", "C", "C", "C", "C", "C", "C", "C", "C", "C", "C", "C", "C", "C", "C", "C", "C", "C", "C", "C", "C", "C", "C", "C", "H", "H", "H", "H", "H", "H", "H", "H", "Pt", "Pt", "Pt", "Pt", "Pt", "Pt", "Pt", "Pt", "Pt", "Pt", "Pt", "Pt", "Pt", "Pt", "Pt", "Pt", "Pt", "Pt", "Pt", "Pt", "Pt", "Pt", "Pt", "Pt", "Pt"], "cartesian_positions_angstrom": [[-4.636, -6.524, -12.765], [-2.117, -5.102, -12.763], [-2.127, -2.253, -12.762], [-4.637, -3.675, -12.758], [-4.637, -0.83, -12.759], [-3.774, -5.107, -10.556], [-1.258, -0.83, -10.563], [-1.257, -3.674, -10.56], [-6.292, -6.53, -10.556], [-3.775, -2.26, -10.541], [-6.283, -5.91, -7.82], [-3.777, -2.365, -7.812], [-2.506, -0.309, -7.814], [-5.035, -0.31, -7.815], [-3.767, -5.917, -7.814], [-5.022, -3.871, -7.81], [-2.521, -3.869, -7.809], [-1.259, -2.347, -7.82], [-2.513, -0.904, -6.894], [-3.77, -5.323, -6.893], [-6.288, -5.322, -6.894], [-3.774, -1.761, -6.894], [-5.035, -0.905, -6.894], [-5.028, -4.467, -6.891], [-1.257, -1.761, -6.895], [-2.513, -4.467, -6.891], [-5.037, -7.116, -5.662], [-5.03, -3.555, -5.662], [-2.517, -7.116, -5.662], [-2.511, -3.554, -5.662], [-3.77, -2.674, -5.664], [-3.778, -6.237, -5.664], [-6.294, -6.234, -5.665], [-1.253, -2.674, -5.666], [-3.774, -1.78, -4.402], [-2.518, -4.45, -4.403], [-2.516, -0.89, -4.404], [-5.037, -4.45, -4.405], [-5.032, -0.891, -4.404], [-3.776, -5.341, -4.405], [-6.295, -5.341, -4.404], [-1.257, -1.78, -4.407], [-5.036, -3.561, -3.147], [-6.294, -6.231, -3.147], [-2.518, -3.561, -3.147], [-3.777, -6.231, -3.147], [-2.518, 0.0, -3.147], [-3.777, -2.67, -3.147], [0.0, 0.0, -3.147], [-1.259, -2.67, -3.147], [-3.777, -1.78, -1.888], [-5.036, -4.451, -1.888], [-1.259, -1.78, -1.888], [-2.518, -4.451, -1.888], [-3.777, -5.341, -1.888], [-2.518, -0.89, -1.888], [-6.294, -5.341, -1.888], [-5.036, -0.89, -1.888], [-2.518, 0.0, -0.629], [-3.777, -2.67, -0.629], [0.0, 0.0, -0.629], [-1.259, -2.67, -0.629], [-2.518, -3.561, -0.629], [-3.777, -6.231, -0.629], [-5.036, -3.561, -0.629], [-6.294, -6.231, -0.629], [-3.777, -5.341, 0.629], [-2.518, -0.89, 0.629], [-6.294, -5.341, 0.629], [-5.036, -0.89, 0.629], [-1.259, -1.78, 0.629], [-2.518, -4.451, 0.629], [-3.777, -1.78, 0.629], [-5.036, -4.451, 0.629], [-2.518, -3.561, 1.888], [-3.777, -6.231, 1.888], [-5.036, -3.561, 1.888], [-6.294, -6.231, 1.888], [0.0, 0.0, 1.888], [-1.259, -2.67, 1.888], [-2.518, 0.0, 1.888], [-3.777, -2.67, 1.888], [-1.259, -1.78, 3.147], [-2.518, -4.451, 3.147], [-3.777, -1.78, 3.147], [-5.036, -4.451, 3.147], [-6.294, -5.341, 3.147], [-5.036, -0.89, 3.147], [-3.777, -5.341, 3.147], [-2.518, -0.89, 3.147], [-5.037, -7.12, 4.405], [-2.516, -3.557, 4.401], [-5.033, -3.557, 4.403], [-3.778, -6.232, 4.402], [-7.553, -7.118, 4.402], [-6.295, -6.23, 4.406], [-3.774, -2.668, 4.406], [-1.258, -2.669, 4.404], [-2.518, -4.447, 5.66], [-2.517, -0.886, 5.665], [-3.778, -5.338, 5.659], [-6.295, -5.337, 5.662], [-5.037, -4.446, 5.665], [-5.036, -0.886, 5.663], [-1.259, -1.778, 5.663], [-3.775, -1.776, 5.664], [-2.516, -3.558, 6.921], [-3.771, -6.229, 6.92], [-6.288, -6.231, 6.919], [-3.775, -2.669, 6.922], [-2.51, 0.001, 6.926], [-1.257, -2.668, 6.922], [0.004, 0.003, 6.925], [-5.035, -3.557, 6.924], [-2.514, -4.452, 8.177], [-6.291, -5.335, 8.178], [-5.033, -4.454, 8.178], [-3.775, -1.776, 8.182], [-5.034, -0.893, 8.181], [-2.516, -0.894, 8.182], [-1.257, -1.775, 8.18], [-3.773, -5.332, 8.177], [-2.519, -7.102, 9.409], [-2.516, -3.54, 9.401], [-3.775, -2.692, 9.405], [-1.256, -2.692, 9.403], [-5.033, -3.544, 9.404], [-6.298, -6.249, 9.403], [-3.778, -6.251, 9.4], [-5.04, -7.099, 9.405], [-5.037, -0.572, 10.331], [-2.516, -4.134, 10.321], [-3.772, -2.094, 10.324], [-5.032, -4.14, 10.324], [-1.256, -2.1, 10.326], [-2.522, -0.575, 10.323], [-6.3, -5.655, 10.322], [-3.773, -5.656, 10.322], [-3.784, -5.71, 13.05], [-1.266, -1.439, 13.059], [-3.784, -2.863, 13.06], [-6.302, -4.295, 13.062], [-3.785, -0.02, 13.066], [-2.929, -4.295, 15.263], [-0.411, -0.021, 15.265], [-5.447, -2.869, 15.266], [-5.442, -5.717, 15.265], [-2.928, -1.446, 15.268], [-2.074, -5.721, 17.438], [-4.592, -4.297, 17.439], [-2.076, -2.873, 17.438], [-4.593, -1.448, 17.44], [-2.073, -0.024, 17.438], [-3.742, -0.024, 19.629], [-3.742, -5.723, 19.629], [-6.262, -4.297, 19.63], [-3.744, -2.874, 19.63], [-1.225, -1.449, 19.629], [-2.891, -1.45, 21.817], [-0.373, -0.025, 21.82], [-5.411, -5.723, 21.819], [-2.894, -4.299, 21.821], [-5.412, -2.874, 21.821]]}, "structure_relaxed_in_r2scan": {"lattice_angstrom": [[-5.035, 0.0, 0.0], [-2.518, -7.121, 0.0], [-2.414, -2.037, 36.712]], "species": ["Pt", "Pt", "Pt", "Pt", "Pt", "Pt", "Pt", "Pt", "Pt", "Pt", "H", "H", "H", "H", "H", "H", "H", "H", "C", "C", "C", "C", "C", "C", "C", "C", "C", "C", "C", "C", "C", "C", "C", "C", "C", "C", "C", "C", "C", "C", "C", "C", "C", "C", "C", "C", "C", "C", "C", "C", "C", "C", "C", "C", "C", "C", "C", "C", "C", "C", "C", "C", "C", "C", "C", "C", "C", "C", "C", "C", "C", "C", "C", "C", "C", "C", "C", "C", "C", "C", "C", "C", "C", "C", "C", "C", "C", "C", "C", "C", "C", "C", "C", "C", "C", "C", "C", "C", "C", "C", "C", "C", "C", "C", "C", "C", "C", "C", "C", "C", "C", "C", "C", "C", "C", "C", "C", "C", "C", "C", "C", "C", "C", "C", "C", "C", "C", "C", "C", "C", "H", "H", "H", "H", "H", "H", "H", "H", "Pt", "Pt", "Pt", "Pt", "Pt", "Pt", "Pt", "Pt", "Pt", "Pt", "Pt", "Pt", "Pt", "Pt", "Pt", "Pt", "Pt", "Pt", "Pt", "Pt", "Pt", "Pt", "Pt", "Pt", "Pt"], "cartesian_positions_angstrom": [[-4.65, -6.526, -12.759], [-2.13, -5.103, -12.757], [-2.133, -2.254, -12.758], [-4.648, -3.677, -12.757], [-4.647, -0.829, -12.755], [-3.759, -5.108, -10.555], [-1.243, -0.828, -10.556], [-1.242, -3.675, -10.551], [-6.277, -6.529, -10.546], [-3.757, -2.262, -10.546], [-6.296, -5.907, -7.817], [-3.777, -2.35, -7.825], [-2.509, -0.319, -7.815], [-5.031, -0.322, -7.816], [-3.78, -5.911, -7.82], [-5.046, -3.879, -7.82], [-2.527, -3.874, -7.817], [-1.258, -2.353, -7.818], [-2.516, -0.909, -6.894], [-3.783, -5.322, -6.897], [-6.301, -5.322, -6.891], [-3.774, -1.764, -6.898], [-5.034, -0.911, -6.895], [-5.044, -4.468, -6.899], [-1.258, -1.766, -6.896], [-2.525, -4.468, -6.899], [-5.035, -7.116, -5.669], [-5.038, -3.559, -5.668], [-2.518, -7.116, -5.669], [-2.52, -3.56, -5.668], [-3.78, -2.678, -5.671], [-3.778, -6.234, -5.668], [-6.295, -6.236, -5.665], [-1.263, -2.676, -5.667], [-3.776, -1.783, -4.41], [-2.52, -4.45, -4.406], [-2.52, -0.887, -4.407], [-5.037, -4.45, -4.406], [-5.037, -0.887, -4.407], [-3.777, -5.343, -4.406], [-6.294, -5.342, -4.405], [-1.259, -1.782, -4.407], [-5.036, -3.561, -3.147], [-6.294, -6.231, -3.147], [-2.518, -3.561, -3.147], [-3.777, -6.231, -3.147], [-2.518, 0.0, -3.147], [-3.777, -2.67, -3.147], [0.0, 0.0, -3.147], [-1.259, -2.67, -3.147], [-3.777, -1.78, -1.888], [-5.036, -4.451, -1.888], [-1.259, -1.78, -1.888], [-2.518, -4.451, -1.888], [-3.777, -5.341, -1.888], [-2.518, -0.89, -1.888], [-6.294, -5.341, -1.888], [-5.036, -0.89, -1.888], [-2.518, 0.0, -0.629], [-3.777, -2.67, -0.629], [0.0, 0.0, -0.629], [-1.259, -2.67, -0.629], [-2.518, -3.561, -0.629], [-3.777, -6.231, -0.629], [-5.036, -3.561, -0.629], [-6.294, -6.231, -0.629], [-3.777, -5.341, 0.629], [-2.518, -0.89, 0.629], [-6.294, -5.341, 0.629], [-5.036, -0.89, 0.629], [-1.259, -1.78, 0.629], [-2.518, -4.451, 0.629], [-3.777, -1.78, 0.629], [-5.036, -4.451, 0.629], [-2.518, -3.561, 1.888], [-3.777, -6.231, 1.888], [-5.036, -3.561, 1.888], [-6.294, -6.231, 1.888], [0.0, 0.0, 1.888], [-1.259, -2.67, 1.888], [-2.518, 0.0, 1.888], [-3.777, -2.67, 1.888], [-1.259, -1.78, 3.147], [-2.518, -4.451, 3.147], [-3.777, -1.78, 3.147], [-5.036, -4.451, 3.147], [-6.294, -5.341, 3.147], [-5.036, -0.89, 3.147], [-3.777, -5.341, 3.147], [-2.518, -0.89, 3.147], [-5.035, -7.126, 4.408], [-2.518, -3.563, 4.408], [-5.038, -3.561, 4.407], [-3.779, -6.231, 4.408], [-7.553, -7.125, 4.408], [-6.295, -6.231, 4.407], [-3.779, -2.669, 4.408], [-1.264, -2.667, 4.408], [-2.52, -4.45, 5.668], [-2.521, -0.89, 5.669], [-3.778, -5.342, 5.669], [-6.295, -5.344, 5.669], [-5.038, -4.45, 5.666], [-5.037, -0.891, 5.668], [-1.26, -1.782, 5.67], [-3.777, -1.784, 5.67], [-2.52, -3.563, 6.928], [-3.779, -6.23, 6.93], [-6.299, -6.23, 6.929], [-3.779, -2.669, 6.93], [-2.521, 0.001, 6.924], [-1.262, -2.669, 6.93], [-0.001, -0.003, 6.927], [-5.037, -3.561, 6.923], [-2.519, -4.455, 8.19], [-6.293, -5.335, 8.189], [-5.036, -4.45, 8.188], [-3.778, -1.777, 8.192], [-5.036, -0.891, 8.191], [-2.519, -0.892, 8.187], [-1.258, -1.777, 8.193], [-3.778, -5.336, 8.193], [-2.516, -7.103, 9.421], [-2.518, -3.546, 9.419], [-3.776, -2.692, 9.419], [-1.262, -2.69, 9.42], [-5.038, -3.542, 9.418], [-6.293, -6.249, 9.416], [-3.774, -6.25, 9.42], [-5.033, -7.101, 9.417], [-5.029, -0.568, 10.343], [-2.518, -4.137, 10.339], [-3.775, -2.106, 10.343], [-5.042, -4.13, 10.339], [-1.256, -2.104, 10.346], [-2.515, -0.572, 10.336], [-6.286, -5.656, 10.334], [-3.767, -5.663, 10.346], [-3.814, -5.712, 13.064], [-1.295, -1.445, 13.064], [-3.812, -2.865, 13.073], [-6.33, -4.299, 13.069], [-3.811, -0.024, 13.073], [-2.925, -4.298, 15.274], [-0.408, -0.025, 15.272], [-5.443, -2.872, 15.274], [-5.441, -5.721, 15.275], [-2.923, -1.448, 15.277], [-2.055, -5.722, 17.439], [-4.572, -4.297, 17.44], [-2.055, -2.874, 17.439], [-4.573, -1.448, 17.44], [-2.054, -0.024, 17.439], [-3.735, -0.022, 19.615], [-3.735, -5.719, 19.615], [-6.254, -4.294, 19.615], [-3.736, -2.871, 19.615], [-1.218, -1.446, 19.615], [-2.898, -1.443, 21.79], [-0.38, -0.018, 21.791], [-5.416, -5.716, 21.79], [-2.898, -4.291, 21.792], [-5.417, -2.868, 21.791]]}}, {"contact_face": "(100)", "contact_strains_percent": [1.0, -4.7], "area_angstrom2": 44.8, "formula": "C160H20Pt42", "electron_barrier_eV": 4.84, "hole_barrier_eV": 0.45, "interface_energy_J_per_m2": 0.94, "k_mesh": [4, 4, 1], "largest_force_eV_per_angstrom": 0.194, "relaxation_settled": true, "thickest_mixed_layer_angstrom": 0.0, "contact_atoms": 42, "contact_atoms_over_3.6_angstrom_from_the_semiconductors": 42, "structure_from_the_learned_potential": {"lattice_angstrom": [[-5.035, 3.561, 0.0], [-2.518, -7.121, 0.0], [-0.16, -2.912, 38.598]], "species": ["Pt", "Pt", "Pt", "Pt", "Pt", "Pt", "Pt", "Pt", "Pt", "Pt", "Pt", "Pt", "H", "H", "H", "H", "H", "H", "H", "H", "H", "H", "C", "C", "C", "C", "C", "C", "C", "C", "C", "C", "C", "C", "C", "C", "C", "C", "C", "C", "C", "C", "C", "C", "C", "C", "C", "C", "C", "C", "C", "C", "C", "C", "C", "C", "C", "C", "C", "C", "C", "C", "C", "C", "C", "C", "C", "C", "C", "C", "C", "C", "C", "C", "C", "C", "C", "C", "C", "C", "C", "C", "C", "C", "C", "C", "C", "C", "C", "C", "C", "C", "C", "C", "C", "C", "C", "C", "C", "C", "C", "C", "C", "C", "C", "C", "C", "C", "C", "C", "C", "C", "C", "C", "C", "C", "C", "C", "C", "C", "C", "C", "C", "C", "C", "C", "C", "C", "C", "C", "C", "C", "C", "C", "C", "C", "C", "C", "C", "C", "C", "C", "C", "C", "C", "C", "C", "C", "C", "C", "C", "C", "C", "C", "C", "C", "C", "C", "C", "C", "C", "C", "C", "C", "C", "C", "C", "C", "C", "C", "C", "C", "C", "C", "C", "C", "C", "C", "C", "C", "C", "C", "H", "H", "H", "H", "H", "H", "H", "H", "H", "H", "Pt", "Pt", "Pt", "Pt", "Pt", "Pt", "Pt", "Pt", "Pt", "Pt", "Pt", "Pt", "Pt", "Pt", "Pt", "Pt", "Pt", "Pt", "Pt", "Pt", "Pt", "Pt", "Pt", "Pt", "Pt", "Pt", "Pt", "Pt", "Pt", "Pt"], "cartesian_positions_angstrom": [[-2.396, -6.121, -15.225], [-2.397, -0.186, -15.226], [-1.137, -2.56, -15.227], [-3.656, -3.747, -15.225], [-3.655, 2.187, -15.224], [-4.914, -1.373, -15.224], [-0.506, -0.778, -13.252], [-1.769, 1.594, -13.25], [-1.76, -4.338, -13.252], [-3.022, -1.967, -13.252], [-5.541, -3.151, -13.246], [-4.282, 0.408, -13.246], [-1.26, -2.348, -10.334], [-5.028, -0.318, -10.331], [-3.779, -2.35, -10.333], [-6.286, -2.359, -10.326], [-2.511, -0.322, -10.337], [-3.776, -5.921, -10.322], [-2.512, -3.874, -10.321], [-3.779, 1.21, -10.333], [-5.028, 3.25, -10.325], [-5.033, -3.882, -10.327], [-6.289, -1.765, -9.408], [-5.032, -0.911, -9.411], [-1.255, -1.76, -9.412], [-5.035, -4.472, -9.405], [-3.772, -1.764, -9.408], [-2.515, -4.474, -9.406], [-3.777, 1.799, -9.41], [-5.031, 2.654, -9.407], [-3.777, -5.321, -9.407], [-2.515, -0.909, -9.414], [-3.775, 0.889, -8.182], [-5.035, -3.561, -8.179], [-5.034, 0.003, -8.182], [-6.289, -2.672, -8.178], [-2.514, -3.56, -8.185], [-1.259, -2.672, -8.183], [-3.774, -2.677, -8.182], [-2.516, 0.003, -8.185], [-5.032, 3.566, -8.18], [-1.257, 0.889, -8.182], [-2.514, -0.889, -6.924], [-6.294, -1.779, -6.921], [-5.035, -0.894, -6.925], [-3.772, -1.782, -6.926], [-5.031, 2.673, -6.923], [-3.776, 1.782, -6.924], [-5.036, -4.453, -6.921], [-1.255, -1.779, -6.925], [-3.776, -5.338, -6.924], [-2.516, -4.452, -6.926], [-5.033, 3.561, -5.662], [-6.292, -2.67, -5.665], [-5.031, -0.001, -5.665], [-5.034, -3.562, -5.662], [-3.776, 0.895, -5.663], [-2.518, 0.002, -5.663], [-1.257, -2.671, -5.664], [-1.257, 0.891, -5.665], [-3.775, -2.67, -5.663], [-2.517, -3.563, -5.666], [-3.778, 1.784, -4.402], [-5.036, 2.674, -4.404], [-6.293, -1.783, -4.404], [-3.773, -1.78, -4.404], [-3.777, -5.341, -4.403], [-1.258, -1.778, -4.404], [-2.516, -4.451, -4.404], [-2.517, -0.886, -4.404], [-5.035, -4.45, -4.401], [-5.035, -0.892, -4.405], [-2.518, 0.0, -3.147], [-3.777, -2.67, -3.147], [-5.036, -3.561, -3.147], [-3.777, 0.89, -3.147], [0.0, 0.0, -3.147], [-1.259, -2.67, -3.147], [-2.518, -3.561, -3.147], [-1.259, 0.89, -3.147], [-5.036, 0.0, -3.147], [-6.294, -2.67, -3.147], [-3.777, -5.341, -1.888], [-2.518, -0.89, -1.888], [-3.777, -1.78, -1.888], [-5.036, -4.451, -1.888], [-6.294, -1.78, -1.888], [-5.036, 2.67, -1.888], [-1.259, -1.78, -1.888], [-2.518, -4.451, -1.888], [-3.777, 1.78, -1.888], [-5.036, -0.89, -1.888], [-2.518, -3.561, -0.629], [-1.259, 0.89, -0.629], [-2.518, 0.0, -0.629], [-3.777, -2.67, -0.629], [-5.036, 0.0, -0.629], [-6.294, -2.67, -0.629], [0.0, 0.0, -0.629], [-1.259, -2.67, -0.629], [-5.036, -3.561, -0.629], [-3.777, 0.89, -0.629], [-1.259, -1.78, 0.629], [-2.518, -4.451, 0.629], [-3.777, -5.341, 0.629], [-2.518, -0.89, 0.629], [-3.777, 1.78, 0.629], [-5.036, -0.89, 0.629], [-6.294, -1.78, 0.629], [-5.036, 2.67, 0.629], [-3.777, -1.78, 0.629], [-5.036, -4.451, 0.629], [0.0, 0.0, 1.888], [-1.259, -2.67, 1.888], [-2.518, -3.561, 1.888], [-1.259, 0.89, 1.888], [-5.036, -3.561, 1.888], [-3.777, 0.89, 1.888], [-5.036, 0.0, 1.888], [-6.294, -2.67, 1.888], [-2.518, 0.0, 1.888], [-3.777, -2.67, 1.888], [-6.294, -1.78, 3.147], [-5.036, 2.67, 3.147], [-1.259, -1.78, 3.147], [-2.518, -4.451, 3.147], [-3.777, -1.78, 3.147], [-5.036, -4.451, 3.147], [-3.777, 1.78, 3.147], [-5.036, -0.89, 3.147], [-3.777, -5.341, 3.147], [-2.518, -0.89, 3.147], [-2.52, -7.119, 4.403], [-5.035, -3.558, 4.402], [-5.038, 0.0, 4.402], [-1.262, 0.89, 4.402], [-6.295, -2.671, 4.404], [-2.521, 0.002, 4.402], [-3.776, -2.672, 4.4], [-1.259, -2.669, 4.402], [-3.78, 0.89, 4.402], [-2.518, -3.56, 4.402], [-5.041, 2.67, 5.662], [-1.266, -1.78, 5.662], [-6.302, -1.78, 5.662], [-3.782, -1.781, 5.657], [-5.041, -0.891, 5.66], [-3.784, -5.341, 5.66], [-2.525, -0.889, 5.66], [-3.783, 1.779, 5.66], [-5.044, -4.451, 5.659], [-2.526, -4.45, 5.662], [-1.268, -2.669, 6.922], [-6.304, -2.669, 6.922], [-3.786, -2.67, 6.917], [-3.788, 0.891, 6.92], [-1.265, 0.892, 6.922], [-0.008, 0.001, 6.921], [-5.046, -0.001, 6.92], [-2.526, 0.004, 6.92], [-5.046, -3.561, 6.919], [-2.527, -3.56, 6.922], [-1.267, -1.773, 8.179], [-3.786, 1.788, 8.177], [-2.527, -0.888, 8.179], [-6.301, -1.776, 8.182], [-3.782, -1.779, 8.177], [-5.041, -0.892, 8.18], [-5.043, 2.673, 8.18], [-2.525, -4.452, 8.181], [-3.785, -5.336, 8.182], [-5.042, -4.451, 8.181], [-2.526, 0.025, 9.404], [-3.789, -2.685, 9.411], [-5.046, 0.022, 9.408], [-6.304, -2.686, 9.412], [-2.526, -7.097, 9.406], [-3.785, 0.874, 9.402], [-5.048, -3.539, 9.41], [-1.271, -2.684, 9.408], [-2.529, -3.54, 9.409], [-1.269, 0.872, 9.406], [-2.519, -0.563, 10.326], [-3.794, -2.092, 10.331], [-5.041, -0.567, 10.329], [-5.038, 2.991, 10.324], [-1.268, -2.093, 10.329], [-3.782, 1.469, 10.32], [-6.308, -2.1, 10.336], [-5.047, -4.125, 10.332], [-3.784, -5.652, 10.321], [-2.532, -4.128, 10.332], [-3.215, -4.873, 13.258], [-1.955, -1.313, 13.258], [-6.99, -3.688, 13.264], [-4.474, -2.498, 13.263], [-5.736, -0.127, 13.263], [-3.211, 1.062, 13.264], [-2.586, -3.096, 15.236], [-1.327, 0.465, 15.236], [-3.845, -0.723, 15.237], [-5.105, 1.651, 15.237], [-6.363, -1.909, 15.238], [-5.104, -4.282, 15.238], [-3.215, 1.056, 17.267], [-1.956, -1.318, 17.267], [-5.733, -0.13, 17.267], [-4.473, -2.504, 17.267], [-3.215, -4.878, 17.268], [-6.992, -3.691, 17.267], [-3.836, -0.725, 19.306], [-2.577, -3.099, 19.307], [-6.354, -1.912, 19.306], [-5.095, -4.286, 19.306], [-1.318, 0.462, 19.307], [-5.095, 1.649, 19.306], [-4.455, -2.506, 21.344], [-3.197, -4.88, 21.345], [-6.972, -3.694, 21.345], [-3.196, 1.054, 21.345], [-1.937, -1.319, 21.346], [-5.713, -0.132, 21.345]]}, "structure_relaxed_in_r2scan": {"lattice_angstrom": [[-5.035, 3.561, 0.0], [-2.518, -7.121, 0.0], [-0.174, -2.915, 38.346]], "species": ["Pt", "Pt", "Pt", "Pt", "Pt", "Pt", "Pt", "Pt", "Pt", "Pt", "Pt", "Pt", "H", "H", "H", "H", "H", "H", "H", "H", "H", "H", "C", "C", "C", "C", "C", "C", "C", "C", "C", "C", "C", "C", "C", "C", "C", "C", "C", "C", "C", "C", "C", "C", "C", "C", "C", "C", "C", "C", "C", "C", "C", "C", "C", "C", "C", "C", "C", "C", "C", "C", "C", "C", "C", "C", "C", "C", "C", "C", "C", "C", "C", "C", "C", "C", "C", "C", "C", "C", "C", "C", "C", "C", "C", "C", "C", "C", "C", "C", "C", "C", "C", "C", "C", "C", "C", "C", "C", "C", "C", "C", "C", "C", "C", "C", "C", "C", "C", "C", "C", "C", "C", "C", "C", "C", "C", "C", "C", "C", "C", "C", "C", "C", "C", "C", "C", "C", "C", "C", "C", "C", "C", "C", "C", "C", "C", "C", "C", "C", "C", "C", "C", "C", "C", "C", "C", "C", "C", "C", "C", "C", "C", "C", "C", "C", "C", "C", "C", "C", "C", "C", "C", "C", "C", "C", "C", "C", "C", "C", "C", "C", "C", "C", "C", "C", "C", "C", "C", "C", "C", "C", "H", "H", "H", "H", "H", "H", "H", "H", "H", "H", "Pt", "Pt", "Pt", "Pt", "Pt", "Pt", "Pt", "Pt", "Pt", "Pt", "Pt", "Pt", "Pt", "Pt", "Pt", "Pt", "Pt", "Pt", "Pt", "Pt", "Pt", "Pt", "Pt", "Pt", "Pt", "Pt", "Pt", "Pt", "Pt", "Pt"], "cartesian_positions_angstrom": [[-2.393, -6.118, -15.095], [-2.395, -0.184, -15.095], [-1.135, -2.557, -15.094], [-3.654, -3.744, -15.095], [-3.653, 2.189, -15.093], [-4.912, -1.37, -15.093], [-0.504, -0.776, -13.12], [-1.765, 1.594, -13.12], [-1.764, -4.336, -13.12], [-3.025, -1.965, -13.119], [-5.54, -3.151, -13.114], [-4.283, 0.41, -13.112], [-1.249, -2.353, -10.338], [-5.033, -0.319, -10.346], [-3.769, -2.348, -10.344], [-6.286, -2.349, -10.344], [-2.51, -0.319, -10.337], [-3.764, -5.909, -10.345], [-2.515, -3.881, -10.345], [-3.772, 1.209, -10.34], [-5.033, 3.241, -10.344], [-5.032, -3.886, -10.338], [-6.288, -1.76, -9.424], [-5.03, -0.906, -9.424], [-1.252, -1.765, -9.418], [-5.029, -4.47, -9.414], [-3.774, -1.761, -9.421], [-2.51, -4.47, -9.424], [-3.772, 1.799, -9.419], [-5.029, 2.652, -9.422], [-3.77, -5.321, -9.423], [-2.511, -0.91, -9.419], [-3.77, 0.887, -8.189], [-5.032, -3.556, -8.188], [-5.031, 0.001, -8.192], [-6.288, -2.672, -8.193], [-2.515, -3.56, -8.192], [-1.253, -2.676, -8.188], [-3.769, -2.673, -8.192], [-2.512, 0.003, -8.19], [-5.031, 3.564, -8.191], [-1.251, 0.889, -8.193], [-2.512, -0.887, -6.926], [-6.293, -1.784, -6.927], [-5.031, -0.89, -6.93], [-3.774, -1.782, -6.928], [-5.031, 2.673, -6.927], [-3.775, 1.78, -6.928], [-5.03, -4.45, -6.927], [-1.257, -1.783, -6.926], [-3.775, -5.342, -6.931], [-2.511, -4.451, -6.928], [-5.034, 3.561, -5.669], [-6.288, -2.67, -5.667], [-5.034, -0.002, -5.67], [-5.033, -3.561, -5.67], [-3.772, 0.891, -5.669], [-2.516, 0.0, -5.667], [-1.254, -2.672, -5.668], [-1.253, 0.892, -5.672], [-3.771, -2.67, -5.67], [-2.517, -3.562, -5.669], [-3.778, 1.78, -4.408], [-5.032, 2.675, -4.408], [-6.295, -1.783, -4.407], [-3.777, -1.784, -4.408], [-3.777, -5.345, -4.409], [-1.257, -1.782, -4.409], [-2.515, -4.449, -4.409], [-2.515, -0.889, -4.407], [-5.031, -4.448, -4.408], [-5.033, -0.889, -4.409], [-2.518, 0.0, -3.147], [-3.777, -2.67, -3.147], [-5.036, -3.561, -3.147], [-3.777, 0.89, -3.147], [0.0, 0.0, -3.147], [-1.259, -2.67, -3.147], [-2.518, -3.561, -3.147], [-1.259, 0.89, -3.147], [-5.036, 0.0, -3.147], [-6.294, -2.67, -3.147], [-3.777, -5.341, -1.888], [-2.518, -0.89, -1.888], [-3.777, -1.78, -1.888], [-5.036, -4.451, -1.888], [-6.294, -1.78, -1.888], [-5.036, 2.67, -1.888], [-1.259, -1.78, -1.888], [-2.518, -4.451, -1.888], [-3.777, 1.78, -1.888], [-5.036, -0.89, -1.888], [-2.518, -3.561, -0.629], [-1.259, 0.89, -0.629], [-2.518, 0.0, -0.629], [-3.777, -2.67, -0.629], [-5.036, 0.0, -0.629], [-6.294, -2.67, -0.629], [0.0, 0.0, -0.629], [-1.259, -2.67, -0.629], [-5.036, -3.561, -0.629], [-3.777, 0.89, -0.629], [-1.259, -1.78, 0.629], [-2.518, -4.451, 0.629], [-3.777, -5.341, 0.629], [-2.518, -0.89, 0.629], [-3.777, 1.78, 0.629], [-5.036, -0.89, 0.629], [-6.294, -1.78, 0.629], [-5.036, 2.67, 0.629], [-3.777, -1.78, 0.629], [-5.036, -4.451, 0.629], [0.0, 0.0, 1.888], [-1.259, -2.67, 1.888], [-2.518, -3.561, 1.888], [-1.259, 0.89, 1.888], [-5.036, -3.561, 1.888], [-3.777, 0.89, 1.888], [-5.036, 0.0, 1.888], [-6.294, -2.67, 1.888], [-2.518, 0.0, 1.888], [-3.777, -2.67, 1.888], [-6.294, -1.78, 3.147], [-5.036, 2.67, 3.147], [-1.259, -1.78, 3.147], [-2.518, -4.451, 3.147], [-3.777, -1.78, 3.147], [-5.036, -4.451, 3.147], [-3.777, 1.78, 3.147], [-5.036, -0.89, 3.147], [-3.777, -5.341, 3.147], [-2.518, -0.89, 3.147], [-2.52, -7.124, 4.408], [-5.037, -3.562, 4.409], [-5.037, -0.003, 4.409], [-1.257, 0.893, 4.409], [-6.294, -2.669, 4.409], [-2.52, -0.001, 4.409], [-3.774, -2.668, 4.408], [-1.255, -2.666, 4.411], [-3.776, 0.893, 4.408], [-2.517, -3.56, 4.407], [-5.037, 2.67, 5.67], [-1.267, -1.779, 5.671], [-6.303, -1.78, 5.668], [-3.783, -1.779, 5.668], [-5.039, -0.89, 5.672], [-3.782, -5.341, 5.67], [-2.521, -0.888, 5.67], [-3.783, 1.779, 5.669], [-5.038, -4.453, 5.668], [-2.521, -4.448, 5.667], [-1.264, -2.667, 6.93], [-6.297, -2.667, 6.929], [-3.781, -2.666, 6.928], [-3.78, 0.894, 6.93], [-1.26, 0.894, 6.931], [-0.007, 0.0, 6.927], [-5.043, 0.003, 6.929], [-2.524, 0.002, 6.929], [-5.041, -3.562, 6.926], [-2.528, -3.561, 6.926], [-1.266, -1.774, 8.193], [-3.79, 1.784, 8.194], [-2.524, -0.888, 8.194], [-6.302, -1.774, 8.192], [-3.784, -1.776, 8.192], [-5.038, -0.891, 8.19], [-5.042, 2.675, 8.192], [-2.524, -4.45, 8.19], [-3.786, -5.337, 8.194], [-5.044, -4.453, 8.19], [-2.525, 0.021, 9.427], [-3.785, -2.687, 9.424], [-5.043, 0.022, 9.422], [-6.302, -2.688, 9.421], [-2.528, -7.1, 9.427], [-3.782, 0.873, 9.427], [-5.044, -3.54, 9.419], [-1.268, -2.688, 9.422], [-2.527, -3.541, 9.424], [-1.268, 0.875, 9.426], [-2.529, -0.564, 10.35], [-3.781, -2.095, 10.344], [-5.046, -0.569, 10.343], [-5.047, 2.993, 10.349], [-1.268, -2.103, 10.345], [-3.783, 1.46, 10.35], [-6.3, -2.097, 10.339], [-5.04, -4.122, 10.343], [-3.785, -5.66, 10.349], [-2.524, -4.128, 10.346], [-3.204, -4.877, 13.206], [-1.946, -1.317, 13.208], [-6.981, -3.691, 13.212], [-4.461, -2.502, 13.214], [-5.722, -0.132, 13.215], [-3.203, 1.059, 13.212], [-2.574, -3.098, 15.19], [-1.315, 0.464, 15.189], [-3.832, -0.723, 15.192], [-5.092, 1.651, 15.191], [-6.351, -1.911, 15.191], [-5.092, -4.284, 15.191], [-3.202, 1.057, 17.197], [-1.943, -1.317, 17.197], [-5.72, -0.13, 17.197], [-4.461, -2.504, 17.197], [-3.202, -4.878, 17.197], [-6.979, -3.691, 17.197], [-3.83, -0.724, 19.223], [-2.571, -3.098, 19.223], [-6.348, -1.911, 19.223], [-5.089, -4.285, 19.223], [-1.312, 0.463, 19.224], [-5.089, 1.65, 19.223], [-4.458, -2.505, 21.248], [-3.199, -4.878, 21.248], [-6.976, -3.692, 21.249], [-3.199, 1.056, 21.249], [-1.94, -1.318, 21.248], [-5.716, -0.131, 21.248]]}}], "notes_on_the_results": {"notes": ["at hole barriers under 0.59 eV the Fermi level is inside r²SCAN's own valence band, whose holes may hold the barrier up"]}, "run_times": ["structure search with the learned potential PET-MAD, 4 runs (150 to 252 atoms): 743 to 1,152 s each on 16 vCPUs (AMD EPYC, Intel Xeon).", "r²SCAN relaxation in our DFT code, 3 runs (163 to 252 atoms): 234 to 867 s each on 16 vCPUs (AMD EPYC, Intel Xeon).", "r²SCAN single point in our DFT code, 3 runs (163 to 252 atoms): 280 to 1,480 s each on 16 vCPUs (AMD EPYC)."]}